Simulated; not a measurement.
{"formula": "GdAuIn", "space_group": "P-62m", "property": "plasma frequency and Fermi velocity", "method": {"name": "r²SCAN", "program": "The DFT code and BoltzTraP2 26.3.1", "known_error": "In our tests on 28 metals, its plasma frequencies missed the measured ones by 13% in the median and were mostly too high, most of all in the magnets Fe and FeSn, at 1.7 and 2.6 times the measured."}, "notes": ["BoltzTraP2 interpolated the bands from 593 irreducible k-points. The sums over the Fermi surface are at 300 K, without spin–orbit coupling, averaged over magnetic domains. The plasma frequency is Drude's, unscreened. All electrons are taken to have one mean free path λ, which isn't calculated. Correlations that make electrons heavier are left out.", "These are the figures of the magnetic order that is given, and can change much with that order.", "The remaining notes are on the crystal's structure and ground state.", "r²SCAN can choose the wrong magnetic order in a metal."], "structure": {"cell": {"a": 7.729, "c": 4.05}, "sites": [["Gd", "3f", 0.4074, 0, 0], ["Au", "1a", 0, 0, 0], ["Au", "2d", "1/3", "2/3", 0.5], ["In", "3g", 0.7427, 0, 0.5]], "relaxed_in": "r²SCAN", "starting_structure": "a measured one from the Crystallography Open Database"}, "values": {"plasma_frequency_eV": 2.59, "rms_fermi_velocity_1e5_m_per_s": 4.07, "resistivity_times_mean_free_path_1e-16_ohm_m2": 33.7, "lowest_plasma_frequency_eV": 1.78, "highest_plasma_frequency_eV": 3.72, "resistivity_times_mean_free_path_along_best_axis_1e-16_ohm_m2": 17.7, "resistivity_times_mean_free_path_along_worst_axis_1e-16_ohm_m2": 61.6}, "ground_state": {"method": "r²SCAN", "program": "dft", "energy_above_hull_meV_per_atom": 0, "magnetic_order": "antiferromagnetic"}, "notes_on_the_results": {"notes": ["The plasma frequency is 1.78 eV in the ab plane and 3.72 along c, with a root mean square of 2.59. On their own k-mesh, these sums have 0.36 states per eV and atom at the Fermi level.", "The resistivity times λ is 61.6 × 10⁻¹⁶ Ω m² in the ab plane and 17.7 along c, with a harmonic mean of 33.7."]}, "run_times": {"this_property": ["r²SCAN single point with band energies, 7 runs (18 atoms, 240 k-points, spin-polarised): from 97 s (bands at 38 k-points) to 7.7 min (bands at 593 k-points) on 16 vCPUs (AMD EPYC), summing to 33 min.", "BoltzTraP2, band interpolation and Boltzmann transport, 4 runs (18 atoms): from 4 s (12 bands, 38 irreducible k-points) to 7 s (14 bands, 593 irreducible k-points) on 4 vCPUs (Intel Xeon), summing to 20 s.", "Together these used 8.8 vCPU-hours."]}}